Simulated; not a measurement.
{"formula": "Mg2PtAu", "space_group": "P4/mmm", "property": "Bader charges", "method": {"name": "r²SCAN, with Bader's analysis of the density", "program": "our DFT code", "known_error": "In our tests on over 100 crystals, our DFT code's and VASP's mean charges of an element differed by 0.01 e in the median, and by about 0.3 e at most, in perchlorates, where our DFT code's match a calculation with all the electrons."}, "notes": ["A Bader charge is not an oxidation state: in a salt it's usually smaller, and in an alloy it also counts how the atoms share the space.", "Our own script averages the atoms' charges, and gives any maximum of the density on a bond between two like atoms of a non-metal or metalloid to those atoms.", "Electrons between the atoms, as in an electride, count as an atom's unless the density has a maximum there.", "The values leave out spin–orbit coupling."], "caution": "The crystal's structure or ground state is in some doubt; see the notes after the results.", "structure": {"cell": {"a": 4.64, "c": 3.055}, "sites": [["Mg", "2e", 0, 0.5, 0.5], ["Pt", "1a", 0, 0, 0], ["Au", "1c", 0.5, 0.5, 0]], "relaxed_in": "r²SCAN", "starting_structure": "a calculated one from the Alexandria database"}, "values": {"mean_charges_e": {"Mg": 1.63, "Pt": -1.79, "Au": -1.46}, "mean_basin_volumes_Å3": {"Mg": 5.3, "Pt": 28.2, "Au": 26.9}}, "ground_state": {"method": "r²SCAN", "program": "our DFT code", "energy_above_hull_meV_per_atom": 20, "magnetic_order": "none"}, "notes_on_the_results": {"notes": ["The remaining notes are on the crystal's structure and ground state.", "The crystal's relaxation began in space group Pmm2 with 4 atoms in the primitive cell, and ended within 0.03 Å of the higher symmetry of space group P4/mmm.", "Another structure of this formula, one from Alexandria in space group P4/mmm too but with its atoms arranged differently, lies 8 meV per atom below the crystal."]}, "run_times": {"this_property": ["Our DFT code, r²SCAN single point with Bader charges (4 atoms, 3,000 k-points): 41 s on 4 vCPUs (Intel Xeon)."]}}